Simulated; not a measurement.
{"formula": "Y3RuCu2", "space_group": "P4/mmm", "property": "electric field gradients and quadrupole couplings", "method": {"name": "r²SCAN", "program": "dft", "known_error": "In our tests on 74 crystals, 83 quadrupole couplings of various elements lay typically 10% from the measured ones, and within 25% four times in five, though small ones can be far off."}, "notes": ["The gradients are for atoms at rest. Vzz is the tensor's principal value of largest size. A coupling is the size of eQVzz/h, for the isotope's tabulated quadrupole moment Q (Stone, IAEA, INDC(NDS)-0833, 2021). A site's number counts its element's sites in the structure's order."], "caution": "Some of these results are doubtful; see the notes after them.", "structure": {"cell": {"a": 3.431, "c": 10.397}, "sites": [["Y", "1a", 0, 0, 0], ["Y", "2g", 0, 0, 0.3405], ["Ru", "1d", 0.5, 0.5, 0.5], ["Cu", "2h", 0.5, 0.5, 0.168]], "relaxed_in": "r²SCAN", "starting_structure": "a calculated one from the Alexandria database"}, "values": {"sites": {"Y1": {"Vzz_1e21_V_per_m2": -1.11, "asymmetry": 0.0}, "Y2": {"Vzz_1e21_V_per_m2": 0.61, "asymmetry": 0.0}, "Ru": {"Vzz_1e21_V_per_m2": 2.84, "asymmetry": 0.0, "isotope": "101Ru", "quadrupole_coupling_size_MHz": 31.6, "highest_NQR_line_MHz": 9.48}, "Cu": {"Vzz_1e21_V_per_m2": -0.54, "asymmetry": 0.0, "Vzz_axis": "along c", "isotope": "63Cu", "quadrupole_coupling_size_MHz": 2.88, "highest_NQR_line_MHz": 1.44}}}, "ground_state": {"method": "r²SCAN", "program": "dft", "energy_above_hull_meV_per_atom": 6, "magnetic_order": "none"}, "notes_on_the_results": {"notes": ["By Löwdin's projections, Cu's d orbitals hold 9.71 electrons, and dxy + dx²−y² − (dxz + dyz)/2 − dz² is 0.00, with z along the axis of Vzz. These counts move charge from anions to cations, so they compare only between sites with like neighbours, and to about 0.03 electron. A positive imbalance makes Vzz more positive, but uneven p orbitals, which aren't counted, often outweigh it.", "At Y1, Y2 and Ru, a coarser mesh of k-points may change the gradient by up to a quarter, or by 0.04 × 10²¹ V/m² where it is small."]}, "run_times": {"this_property": ["r²SCAN single point with electric field gradients (6 atoms, 3,240 k-points): 11 s on 16 vCPUs (AMD EPYC).", "r²SCAN single point with electric field gradients (6 atoms, 1,536 k-points): 22 s on 4 vCPUs (AMD EPYC).", "r²SCAN single point (6 atoms, 726 k-points): 15 s on 4 vCPUs (AMD EPYC).", "Together these used 5.4 vCPU-minutes."]}}